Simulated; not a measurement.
{"formula": "Ca3Ag3Ga", "space_group": "C2/m", "property": "plasma frequency and Fermi velocity", "method": {"name": "r²SCAN", "program": "The DFT code and BoltzTraP2 26.3.1", "known_error": "In our tests on 28 metals, its plasma frequencies missed the measured ones by 13% in the median and were mostly too high, most of all in the magnets Fe and FeSn, at 1.7 and 2.6 times the measured."}, "notes": ["BoltzTraP2 interpolated the bands from 3692 irreducible k-points. The sums over the Fermi surface are at 300 K, without spin–orbit coupling. The plasma frequency is Drude's, unscreened. All electrons are taken to have one mean free path λ, which isn't calculated. Correlations that make electrons heavier are left out."], "values": {"plasma_frequency_eV": 3.33, "rms_fermi_velocity_1e5_m_per_s": 4.14, "resistivity_times_mean_free_path_1e-16_ohm_m2": 20.2, "lowest_plasma_frequency_eV": 2.25, "highest_plasma_frequency_eV": 4.04, "resistivity_times_mean_free_path_along_best_axis_1e-16_ohm_m2": 14.1, "resistivity_times_mean_free_path_along_worst_axis_1e-16_ohm_m2": 37.5}, "structure": {"cell": {"a": 11.064, "b": 4.411, "c": 15.29, "beta": 109.5}, "sites": [["Ca", "4i", 0.0331, 0, 0.3883], ["Ca", "4i", 0.1054, 0, 0.9214], ["Ca", "4i", 0.2493, 0, 0.2347], ["Ag", "4i", 0.3612, 0, 0.4585], ["Ag", "4i", 0.3909, 0, 0.9216], ["Ag", "4i", 0.4607, 0, 0.7625], ["Ga", "4i", 0.2569, 0, 0.6051]], "relaxed_in": "r²SCAN", "starting_structure": "a calculated one from the Alexandria database"}, "ground_state": {"method": "r²SCAN", "program": "dft", "energy_above_hull_meV_per_atom": 40, "magnetic_order": "none"}, "notes_on_the_results": {"notes": ["The plasma frequency is 4.04 eV along b, 3.45 at 5° from the normal to the ab plane and 2.25 at 5° from a, with a root mean square of 3.33. On their own k-mesh, these sums have 0.62 states per eV and atom at the Fermi level.", "The resistivity times λ is 14.1 × 10⁻¹⁶ Ω m² along b, 19.8 at 6° from the normal to the ab plane and 37.5 at 6° from a, with a harmonic mean of 20.2."]}, "run_times": {"this_property": ["r²SCAN single point with band energies, 13 runs (14 atoms, 144 k-points): from 17 s (bands at 64 k-points) to 69 s (bands at 923 k-points) on 16 vCPUs (AMD EPYC), summing to 11 min.", "BoltzTraP2, band interpolation and Boltzmann transport, 4 runs (14 atoms, 9 bands): from 3 s (64 irreducible k-points) to 10 s (1,256 irreducible k-points) on 4 vCPUs (AMD EPYC), summing to 24 s.", "BoltzTraP2, band interpolation and Boltzmann transport (14 atoms, 9 bands, 3,692 irreducible k-points): 53 s on 32 vCPUs (AMD EPYC).", "Together these used 3.5 vCPU-hours."]}}